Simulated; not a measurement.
{"formula": "LuCuS2", "space_group": "P3m1", "property": "second-order optical susceptibility", "method": {"name": "r²SCAN perturbation theory to third order, for the electrons at low frequency with the ions held", "program": "The DFT code, with our own scripts for the figures over directions", "known_error": "In our tests on 17 crystals with gaps over 1.5 eV in r²SCAN, a main entry was typically 15% from the one measured with infrared light and at worst 3 times it, in NaNO₂, and small entries were far rougher."}, "notes": ["The response has local fields but no excitons, and keeps r²SCAN's own gap, which is about 1.6 eV on its k-mesh, though a mesh can miss the band edges.", "d is half of χ⁽²⁾, in Voigt's notation with x along a and z along c. Symmetry, and Kleinman's at low frequency, gives the entries that aren't listed, and all change sign in the inverted crystal.", "A powder's d is Kurtz and Perry's root mean square over orientations, which ignores phase matching. The largest d is a size, without its sign.", "Miller's ratio is the powder's d over the cube of the mean linear susceptibility.", "Copper's filled 3d levels lie too high in r²SCAN, which often makes the gap far too narrow, so the electrons' response may be several times too large.", "The remaining notes are on the crystal's structure and ground state.", "r²SCAN puts Cu's and Ag's filled d levels too high, so such a compound's gap is typically 0.6 to 1.1 eV too narrow, and can close."], "values": {"powder_d_pm_per_V": 19.4, "largest_d_with_pump_and_harmonic_polarised_alike_pm_per_V": 46.9, "light_polarised_for_that_d": "along c", "d_pm_per_V": {"d33": -46.9, "d31": 9.55, "d22": 2.38}, "refractive_indices_for_light_polarised": {"across c": 2.791, "along c": 2.741}, "miller_ratio_pm_per_V": 0.065}, "structure": {"cell": {"a": 3.839, "c": 6.069}, "sites": [["Lu", "1a", 0, 0, 0], ["Cu", "1b", "1/3", "2/3", 0.3935], ["S", "1b", "1/3", "2/3", 0.7696], ["S", "1c", "2/3", "1/3", 0.267]], "relaxed_in": "r²SCAN", "starting_structure": "a calculated one from the Materials Project"}, "ground_state": {"method": "r²SCAN", "program": "dft", "energy_above_hull_meV_per_atom": 0, "magnetic_order": "none"}, "run_times": {"this_property": ["r²SCAN DFPT Raman tensors and χ⁽²⁾ with their ground state (4 atoms, 144 k-points, 847-point k-mesh for the density and further k-points of its own for the field's response): 87 s on 16 vCPUs (AMD EPYC)."]}}